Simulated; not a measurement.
{"formula": "LiLa2OsO6", "space_group": "P2_1/c", "property": "magnetic ground state among collinear orders", "method": {"name": "r²SCAN", "program": "dft", "known_error": "On insulators without a U in our tests, it told rightly whether a magnet has a net moment or is an antiferromagnet in 124 of 135, missed measured ordered moments by 0.4 μB on average, and gave an order to 9 of 22 that really have none. Its competing phases and elements may have used one too. Put on one zero, their energies agreed within 0.13 meV per atom in nine of ten, but about one magnetic run in fifty ended in another state."}, "notes": ["The moments are spins alone, and a site's is that within a sphere whose radius is about 0.4 of its atom's shortest bond. That holds only a third to three quarters of a 4d or 5d ion's spin.", "A label such as O1 counts that element's sites, in the structure's order.", "The values with spin–orbit coupling rest on a further run, with no atom moved and the spins started along c. All the others leave it out.", "With spin–orbit coupling a gap in r²SCAN is usually too narrow, so it needn't be nearer the real one than the gap without.", "The magnetic orders were compared without spin–orbit coupling, which is strong on Os, and can change which is lowest."], "caution": "Some of these results are doubtful; see the notes after them.", "values": {"magnetic_order": "antiferromagnetic", "kind_of_order_is_decided_in_this_method": true, "net_moment_μB_per_formula_unit": 0.0, "site_moments_μB": {"Os": [1.33, -1.33], "O1": [0.13, -0.13], "O2": [0.11, -0.11], "O3": [0.12, -0.12]}, "with_spin_orbit": {"sizes_of_spin_moments_μB": {"Os": 1.29}}, "without_it_on_the_same_k_points": {"sizes_of_spin_moments_μB": {"Os": 1.33}}, "list_of_orders": [{"order": "the ground state's order (spins opposed in all of the Os–Os pairs at 5.56 Å, half at 5.60 Å and all at 5.69 Å)", "energy_meV_per_magnetic_atom": -22}, {"order": "spins opposed in none of the Os–Os pairs at 5.56 Å, all at 5.60 Å and none at 5.69 Å", "energy_meV_per_magnetic_atom": -19.5}, {"order": "spins opposed in none of the Os–Os pairs at 5.56 Å, half at 5.60 Å and all at 5.69 Å", "energy_meV_per_magnetic_atom": -19.2}, {"order": "spins opposed in all of the Os–Os pairs at 5.56 Å, half at 5.60 Å and none at 5.69 Å", "energy_meV_per_magnetic_atom": -16.0}, {"order": "parallel spins", "energy_meV_per_magnetic_atom": 0}]}, "structure": {"cell": {"a": 5.562, "b": 5.674, "c": 9.628, "beta": 125.14}, "sites": [["Li", "2a", 0, 0, 0], ["La", "4e", 0.2396, 0.0479, 0.7489], ["Os", "2d", 0.5, 0, 0.5], ["O", "4e", 0.1745, 0.1979, 0.4578], ["O", "4e", 0.2596, 0.7179, 0.455], ["O", "4e", 0.3399, 0.0208, 0.2578]], "relaxed_in": "r²SCAN", "starting_structure": "a calculated one from the Materials Project"}, "measured": ["The measured magnetic order is antiferromagnetic, in a type I fcc pattern, at 3.5 K, by neutron diffraction, on a powder (Thompson et al., Physical Review B, 2016).", "The measured ordered moment of its Os atoms is 1.81 μB, at 3.5 K, by neutron diffraction, on a powder (Thompson et al., Physical Review B, 2016).", "A real order can be non-collinear, or repeat over a longer distance than any of the few arrangements that are calculated.", "An ordered moment that is measured by neutrons includes the orbital part, and in an antiferromagnet is lowered by zero-point fluctuations of the spins, while a calculated one is the spin within a sphere."], "ground_state": {"method": "r²SCAN", "program": "dft", "energy_above_hull_meV_per_atom": 0}, "notes_on_the_results": {"notes": ["By their coarse meshes of k-points, the list's energies can be several meV off.", "Spins are opposed in all of the Os–Os pairs at 5.56 Å and in half at 5.59 Å. The spins form alternating (1 1 −1) layers, 4.0 Å apart.", "This is the lowest state found from nine collinear starts. The list's distances and energies, per Os, are from rougher runs with fewer k-points, on the structure relaxed from parallel spins. With the two compared states relaxed and with the full k-points, this state lies 22 meV per Os below parallel spins. The list leaves out further states, from −10.1 up.", "The ground state's band edges weren't searched for again with spin–orbit coupling, so its gap with that may be too wide.", "Without a U, the gap in r²SCAN of a compound with moments on an open d shell can be several times too narrow."]}}